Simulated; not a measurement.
{"formula": "SrZrSb2", "space_group": "R-3m", "property": "electric field gradients and quadrupole couplings", "method": {"name": "r²SCAN+rVV10", "program": "dft", "known_error": "In our tests on 74 crystals, 83 quadrupole couplings of various elements lay typically 10% from the measured ones, and within 25% four times in five, though small ones can be far off."}, "notes": ["The gradients are for atoms at rest. Vzz is the tensor's principal value of largest size. A coupling is the size of eQVzz/h, for the isotope's tabulated quadrupole moment Q (Stone, IAEA, INDC(NDS)-0833, 2021).", "Spin–orbit coupling is left out, which can move the gradients at and beside Sb. In our tests it moved some heavy elements' by next to nothing, and Bi's in Bi₂Se₃ by over half."], "caution": "Some of these results are doubtful; see the notes after them.", "values": {"sites": {"Sr": {"Vzz_1e21_V_per_m2": -0.13, "asymmetry": 0.0, "isotope": "87Sr", "quadrupole_coupling_size_MHz": 0.988, "highest_NQR_line_MHz": 0.165}, "Zr": {"Vzz_1e21_V_per_m2": -2.69, "asymmetry": 0.0, "isotope": "91Zr", "quadrupole_coupling_size_MHz": 11.4, "highest_NQR_line_MHz": 3.43}, "Sb": {"Vzz_1e21_V_per_m2": -3.38, "asymmetry": 0.0, "Vzz_axis": "along c", "isotope": "121Sb", "quadrupole_coupling_size_MHz": 44.4, "highest_NQR_line_MHz": 13.3}}}, "structure": {"cell": {"a": 4.283, "c": 22.653}, "sites": [["Sr", "3a", 0, 0, 0], ["Zr", "3b", 0, 0, 0.5], ["Sb", "6c", 0, 0, 0.2384]], "relaxed_in": "r²SCAN+rVV10", "starting_structure": "a calculated one from the Alexandria database"}, "ground_state": {"method": "r²SCAN+rVV10", "program": "dft", "energy_above_hull_meV_per_atom": 0, "magnetic_order": "none"}, "notes_on_the_results": {"notes": ["By Löwdin's projections, Sb's p orbital along the axis of Vzz holds 1.31 electrons, and the two across it 1.28 each on average. These counts move charge from anions to cations, so they compare only between sites with like neighbours, and to about 0.03 electron. In our tests an imbalance of under 0.2 electron followed the gradient poorly.", "At Sr and Zr, a coarser mesh of k-points may change the gradient by up to a quarter, or by 0.04 × 10²¹ V/m² where it is small."]}, "run_times": {"this_property": ["r²SCAN+rVV10 single point with electric field gradients, 2 runs (4 atoms): 10 s (4,000 k-points) and 16 s (8,788 k-points) on 16 vCPUs (AMD EPYC).", "r²SCAN+rVV10 single point (4 atoms, 2,048 k-points): 23 s on 4 vCPUs (AMD EPYC).", "Together these used 8.5 vCPU-minutes."]}}